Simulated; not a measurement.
{"subject": "A step of wet etching: the Si–O bond of SiF₃–OAl(OH)₃⁻, attacked in water by OH⁻, with 3 further water molecules", "context": "The cluster is a free molecule that stands for one site of a silicate of Al, with no lattice to hold it. A metal starts with at most four neighbours here, fewer than it has in many solids, and so may react far more easily than its film. Its levels include its uptake of water, which is taken to be fast, so they aren't like for like with a nonmetal's. It can take up only the case's own few waters, which it shares with any second metal, so it may still have too few. The etchant is met in TMAH, KOH and ammonia baths. Clusters and etchants are crossed systematically, so this needn't be a workable etch, and one step's rate isn't a film's etch rate.", "cluster_smiles": "[OH][Al-]([OH])([OH])[O:2][Si:1](F)(F)F", "etchant_smiles": "[OH-:3]", "numbered_atoms": "1 is the centre, 2 leaves it, and 3 or an atom like it attacks. Protons on N, O, S and halogens are free to move, so the names are of the starting forms.", "total_charge": -2, "method": {"search": "A learned potential (OrbMol-v2), with a correction for the solvent that we fitted to DFT, searched at random for the complexes, intermediates and saddles, with protons passing directly or by way of the other molecules. It kept only paths on which the named etchant breaks the named bond, though a water may bind the centre too, and which leave the cluster's other bonds whole. So an attack by another of the molecules, on another bond or on a capping group may be faster. It also left out structures with a further bridge to a metal, which can be much lower. Most of that search ran on a quicker network that we taught to copy the potential, which then refined the lowest. A second search tried more of the waters on each metal, and other ways of sharing them and their protons, at the minima and saddles of the likelier paths, and a third did so again at those that then seemed to decide the barrier. DFT converged those that seemed clearly lower, and ωB97M-V chose among them. B3LYP-D4 binds each of a metal's ligands about 10 kJ/mol more weakly than ωB97M-V. That, and its liking for H₃O⁺, were then allowed for in choosing those forms, the paths and the side wells. All structures are closed shells, so no path by way of radicals, or of the solid's own electrons and holes, was searched.", "structures_and_vibrations": "B3LYP-D4 in PySCF, in a C-PCM continuum of water with SMD's radii (but at least 2 Å for metals), then converged the lowest candidates, followed each saddle downhill to both its ends by relaxations in short steps, and gave the vibrations, by differences of its forces. Its basis is def2-SVP on H to F, and def2-TZVP on heavier atoms without the main groups' f functions, with diffuse functions on N, chalcogens and halogens. Every structure, vibration and energy here is from DFT or beyond. ", "energies": "Final energies are single points by PySCF, in the def2-TZVPD basis with density fitting, in SMD's continuum of water at 25 °C, with SMD18's radii for Br and I and at least 2 Å for each metal. Elements past Kr have def2's scalar-relativistic core potentials, and there is no other relativity, no spin–orbit coupling and no counterpoise correction. The second continuum is C-PCM, with 1.2 times the van der Waals radii (1.32 Å for H, and at least 2.4 Å for metals) and no surface tensions. The values in a vacuum are on the same structures. There most ions with two or more negative charges don't bind their last electrons, which only the basis holds in. CCSD(T) is a composite estimate of its basis limit in a vacuum, with ωB97M-V's solvation energy added: Hartree–Fock in quadruple zeta, MP2's correlation extrapolated from triple and quadruple zeta (both by PySCF), and Psi4's DLPNO-CCSD(T) less its local MP2 in triple zeta, with its normal cut-offs, but for a tight one on pairs and looser ones on triples. The bases are jun-cc-pV(n+d)Z for H, B to F and Al to Cl, cc-pwCVnZ for the d block, and aug-cc-pwCVnZ less its highest diffuse shell for the heavier p block, with core potentials from Cu on. The d block's outer cores and the heavier p block's d shells are correlated, and other cores are frozen. On 14 small reactions of ours, the local approximation was 0.014 eV (0.6% of their mean size) from canonical CCSD(T) on average, and at most 0.04 eV (3%), and bound every complex a little too weakly.", "charges_and_bond_orders": "Charges, Wiberg's bond orders (both in intrinsic atomic orbitals) and frontier levels are ωB97M-V's in SMD. Atoms are numbered by their lines in that point's own structure, and angles are in degrees.", "free_energies": "A free energy adds to each method's energy the zero-point and thermal terms of a rigid rotor and harmonic oscillator, with Grimme's free-rotor entropy for soft modes, at 1 mol/L. Each state is the lowest arrangement that was found for it, with no symmetry number or entropy of conformers, so values are for one bond. Changes of conformer and of hydrogen bonds, the moves of protons away from an intermediate's centre or within the reactants' and products' complexes, and a metal's uptake of water are all taken to be fast.", "barriers_and_rates": "The barrier is the largest rise in free energy along the path, from the separate reactants, their complex, or any intermediate that is reached before that rise's top. B3LYP-D4, with estimated thermal terms, judges which minima off the path are so reached. But where such a minimum seemed deep enough to raise the barrier, and its way in lay within about 30 kJ/mol of that top, ωB97M-V at 25 °C settles it for all methods. Every method's barrier is along the path that is lowest by ωB97M-V, which needn't be its own lowest. Rates are Eyring's, with no tunnelling or recrossing. The continuum is that of pure water at 25 °C at every temperature, which is a rough stand-in for a hot or concentrated bath, and its own entropy is counted in the energy. Bringing molecules together costs a gas's entropy here, so a barrier from the separate reactants probably grows too fast with temperature, by roughly 15 kJ/mol in 100 K, and these rates give no reliable activation energy."}, "known_errors": "These calculations missed their check against measurements, in every method. On 31 measured rates of molecules in water, ωB97M-V's barriers are 13 kJ/mol (17%) off on average, which is over a hundredfold in rate. It orders 49 of 53 clearly different pairs of molecules' rates rightly, but its differences are about as far off as the measured ones are large. Against 19 etch rates of Si, Ge and their compounds, each taken as one site's barrier, it's 27 kJ/mol (30%) off, and orders only 16 of 21 clear pairs rightly, so it doesn't predict selectivities. Its 22 activation energies are 30 kJ/mol (51%) too low on average. No molecule tested an oxidation, fluoride's attack on Si, or any bond of Si or Ge but Si–O, and nothing tested HfO₂, ZrO₂, a low-k film or any III–V compound but AlN. For Si–O bonds, ωB97M-V's barriers are 13 kJ/mol (19%) too high on average for four methylsiloxanes with H₃O⁺ and OH⁻, but 30 (30%) too low against six etch rates of silica. Water's own path also runs in such a bath, so a barrier above water's doesn't mean that this etchant slows the step. In our own tests, three new searches in place of the one, with an earlier and less thorough way of following them up, moved 102 barriers by 4 kJ/mol (6%) on average, 13 of them by over 10, and by at most 26. Converging and vibrating the structures again in a triple-zeta basis on every atom moved 21 smaller cases' barriers by 1.2 kJ/mol (1.4%) on average, and by at most 4. The forces leave out the grid's response. Adding it, on a finer grid, moved 34 structures' free energies by 0.3 kJ/mol on average (0.4% of a typical barrier), and by at most 3.", "separate_reactants": {"about": "The zero of every level is the cluster alone at 1 mol/L, and the etchant together with its waters at 1 mol/L, each in the continuum. Its metal has taken up no more water there, so the other levels include any that it then binds.", "cluster": {"centre": "Si6", "centre's_charge": 2.12, "centre's_neighbours": [{"atoms": "Si6–O5", "group": "O(Al), which leaves", "length_ang": 1.558, "bond_order": 0.91, "charge": -1.07, "hydrogen_bonds_accepted": 0}, {"atoms": "Si6–F7", "group": "F", "length_ang": 1.598, "bond_order": 0.64, "charge": -0.58, "hydrogen_bonds_accepted": 0, "angle_from_the_leaving_atom": 114}, {"atoms": "Si6–F8", "group": "F", "length_ang": 1.596, "bond_order": 0.64, "charge": -0.58, "hydrogen_bonds_accepted": 0, "angle_from_the_leaving_atom": 113}, {"atoms": "Si6–F9", "group": "F", "length_ang": 1.598, "bond_order": 0.64, "charge": -0.58, "hydrogen_bonds_accepted": 0, "angle_from_the_leaving_atom": 114}], "highest_filled_eV": -10.439, "lowest_empty_eV": 0.563}, "etchant_with_its_waters": {"molecules": "OH⁻ + 3 H₂O", "highest_filled_eV": -9.85}}, "mechanism": "associative: the centre takes a new group, and the bond breaks afterwards", "lowest_path_found": [{"point": "the reactants' complex", "molecules": "AlSiH₄O₅F₃²⁻ + 3 H₂O", "free_energy_at_25_C_kJ_per_mol": {"ωB97M-V": 16.0, "PBE0-D3(BJ)": 24.2, "r²SCAN-D4": 12.2, "LC-ωPBE-D3(BJ)": 25.0, "ωB97M-V in C-PCM": 17.5}, "energy_without_thermal_terms_by_ωB97M-V_kJ_per_mol": -70.8, "centre": "Si6", "centre's_charge": 2.06, "centre's_neighbours": [{"atoms": "Si6–O5", "group": "O(Al), which leaves", "length_ang": 1.552, "bond_order": 1.0, "charge": -1.06, "hydrogen_bonds_accepted": 0}, {"atoms": "Si6–F7", "group": "F", "length_ang": 1.607, "bond_order": 0.62, "charge": -0.59, "hydrogen_bonds_accepted": 0, "angle_from_the_leaving_atom": 116}, {"atoms": "Si6–F8", "group": "F", "length_ang": 1.606, "bond_order": 0.62, "charge": -0.59, "hydrogen_bonds_accepted": 0, "angle_from_the_leaving_atom": 117}, {"atoms": "Si6–F9", "group": "F", "length_ang": 1.609, "bond_order": 0.62, "charge": -0.59, "hydrogen_bonds_accepted": 0, "angle_from_the_leaving_atom": 113}]}, {"point": "saddle 1", "what": "Between the two ends of its descents, Si6–O10 forms.", "unstable_mode_per_cm": "187i", "that_mode_mostly_changes": ["Si6–O10"], "free_energy_at_25_C_kJ_per_mol": {"ωB97M-V": 34.9, "PBE0-D3(BJ)": 46.2, "r²SCAN-D4": 31.5, "LC-ωPBE-D3(BJ)": 43.3, "ωB97M-V in C-PCM": 37.6}, "energy_without_thermal_terms_by_ωB97M-V_kJ_per_mol": -52.3, "note": "By ωB97M-V, with the thermal terms, it lies under a neighbouring minimum, and so is no barrier from that side.", "centre": "Si6", "centre's_charge": 2.0, "centre's_neighbours": [{"atoms": "Si6–O5", "group": "O(Al), which leaves", "length_ang": 1.569, "bond_order": 0.94, "charge": -1.06, "hydrogen_bonds_accepted": 0}, {"atoms": "Si6–F7", "group": "F", "length_ang": 1.661, "bond_order": 0.56, "charge": -0.63, "hydrogen_bonds_accepted": 0, "angle_from_the_leaving_atom": 102}, {"atoms": "Si6–F8", "group": "F", "length_ang": 1.624, "bond_order": 0.6, "charge": -0.6, "hydrogen_bonds_accepted": 0, "angle_from_the_leaving_atom": 122}, {"atoms": "Si6–F9", "group": "F", "length_ang": 1.624, "bond_order": 0.6, "charge": -0.6, "hydrogen_bonds_accepted": 0, "angle_from_the_leaving_atom": 121}, {"atoms": "Si6–O10", "group": "OH₂", "length_ang": 2.215, "bond_order": 0.24, "charge": -0.78, "hydrogen_bonds_accepted": 0, "angle_from_the_leaving_atom": 88}], "other_imaginary_modes_counted_as_real_per_cm": ["12i"]}, {"point": "intermediate 1", "what": "an adduct", "molecules": "AlSiH₅O₅F₃⁻ + OH⁻ + 2 H₂O", "free_energy_at_25_C_kJ_per_mol": {"ωB97M-V": 41.4, "PBE0-D3(BJ)": 37.7, "r²SCAN-D4": 28.9, "LC-ωPBE-D3(BJ)": 42.6, "ωB97M-V in C-PCM": 34.5}, "energy_without_thermal_terms_by_ωB97M-V_kJ_per_mol": -42.8, "centre": "Si6", "centre's_charge": 2.01, "centre's_neighbours": [{"atoms": "Si6–O5", "group": "O(Al), which leaves", "length_ang": 1.605, "bond_order": 0.82, "charge": -1.09, "hydrogen_bonds_accepted": 0}, {"atoms": "Si6–F7", "group": "F", "length_ang": 1.637, "bond_order": 0.58, "charge": -0.61, "hydrogen_bonds_accepted": 0, "angle_from_the_leaving_atom": 119}, {"atoms": "Si6–F8", "group": "F", "length_ang": 1.638, "bond_order": 0.59, "charge": -0.6, "hydrogen_bonds_accepted": 0, "angle_from_the_leaving_atom": 122}, {"atoms": "Si6–F9", "group": "F", "length_ang": 1.685, "bond_order": 0.54, "charge": -0.64, "hydrogen_bonds_accepted": 0, "angle_from_the_leaving_atom": 97}, {"atoms": "Si6–O10", "group": "OH₂", "length_ang": 1.907, "bond_order": 0.4, "charge": -0.75, "hydrogen_bonds_accepted": 0, "angle_from_the_leaving_atom": 93}]}, {"point": "saddle 2", "what": "Between the two ends of its descents, H17 moves from O10 to O13 and H23 moves from O13 to O12.", "unstable_mode_per_cm": "792i", "that_mode_mostly_changes": ["O12–H23", "O13–H23"], "free_energy_at_25_C_kJ_per_mol": {"ωB97M-V": 36.1, "PBE0-D3(BJ)": 30.5, "r²SCAN-D4": 20.0, "LC-ωPBE-D3(BJ)": 35.5, "ωB97M-V in C-PCM": 28.7}, "energy_without_thermal_terms_by_ωB97M-V_kJ_per_mol": -39.9, "note": "By ωB97M-V, with the thermal terms, it lies under a neighbouring minimum, and so is no barrier from that side.", "centre": "Si6", "centre's_charge": 2.01, "centre's_neighbours": [{"atoms": "Si6–O5", "group": "O(Al), which leaves", "length_ang": 1.608, "bond_order": 0.81, "charge": -1.09, "hydrogen_bonds_accepted": 0}, {"atoms": "Si6–F7", "group": "F", "length_ang": 1.641, "bond_order": 0.58, "charge": -0.61, "hydrogen_bonds_accepted": 0, "angle_from_the_leaving_atom": 119}, {"atoms": "Si6–F8", "group": "F", "length_ang": 1.641, "bond_order": 0.58, "charge": -0.61, "hydrogen_bonds_accepted": 0, "angle_from_the_leaving_atom": 123}, {"atoms": "Si6–F9", "group": "F", "length_ang": 1.692, "bond_order": 0.53, "charge": -0.65, "hydrogen_bonds_accepted": 0, "angle_from_the_leaving_atom": 96}, {"atoms": "Si6–O10", "group": "OH₂", "length_ang": 1.879, "bond_order": 0.43, "charge": -0.76, "hydrogen_bonds_accepted": 0, "angle_from_the_leaving_atom": 94}], "other_changing_bonds": [{"atoms": "O10–H17", "length_ang": 1.06, "bond_order": 0.6}, {"atoms": "O12–H23", "length_ang": 1.254, "bond_order": 0.4}, {"atoms": "O13–H17", "length_ang": 1.45, "bond_order": 0.25}, {"atoms": "O13–H23", "length_ang": 1.176, "bond_order": 0.47}]}, {"point": "intermediate 2", "what": "an adduct", "molecules": "AlSiH₄O₅F₃²⁻ + 3 H₂O", "free_energy_at_25_C_kJ_per_mol": {"ωB97M-V": -42.0, "PBE0-D3(BJ)": -34.1, "r²SCAN-D4": -41.0, "LC-ωPBE-D3(BJ)": -37.3, "ωB97M-V in C-PCM": -44.9}, "energy_without_thermal_terms_by_ωB97M-V_kJ_per_mol": -132.3, "centre": "Si6", "centre's_charge": 1.97, "centre's_neighbours": [{"atoms": "Si6–O5", "group": "O(Al), which leaves", "length_ang": 1.616, "bond_order": 0.77, "charge": -1.08, "hydrogen_bonds_accepted": 0}, {"atoms": "Si6–F7", "group": "F", "length_ang": 1.65, "bond_order": 0.58, "charge": -0.61, "hydrogen_bonds_accepted": 0, "angle_from_the_leaving_atom": 117}, {"atoms": "Si6–F8", "group": "F", "length_ang": 1.764, "bond_order": 0.45, "charge": -0.64, "hydrogen_bonds_accepted": 1, "angle_from_the_leaving_atom": 93}, {"atoms": "Si6–F9", "group": "F", "length_ang": 1.736, "bond_order": 0.46, "charge": -0.63, "hydrogen_bonds_accepted": 1, "angle_from_the_leaving_atom": 95}, {"atoms": "Si6–O12", "group": "OH", "length_ang": 1.675, "bond_order": 0.7, "charge": -0.93, "hydrogen_bonds_accepted": 0, "angle_from_the_leaving_atom": 124}]}, {"point": "saddle 3", "what": "Between the two ends of its descents, H20 moves from O12 to O3 and H21 moves from O3 to O5.", "unstable_mode_per_cm": "879i", "that_mode_mostly_changes": ["O12–H20", "O3–H20"], "free_energy_at_25_C_kJ_per_mol": {"ωB97M-V": 23.6, "PBE0-D3(BJ)": 22.2, "r²SCAN-D4": 10.9, "LC-ωPBE-D3(BJ)": 22.9, "ωB97M-V in C-PCM": 19.0}, "energy_without_thermal_terms_by_ωB97M-V_kJ_per_mol": -49.5, "centre": "Si6", "centre's_charge": 2.0, "centre's_neighbours": [{"atoms": "Si6–O5", "group": "OH(Al), which leaves", "length_ang": 1.785, "bond_order": 0.5, "charge": -0.91, "hydrogen_bonds_accepted": 0}, {"atoms": "Si6–F7", "group": "F", "length_ang": 1.645, "bond_order": 0.58, "charge": -0.61, "hydrogen_bonds_accepted": 0, "angle_from_the_leaving_atom": 89}, {"atoms": "Si6–F8", "group": "F", "length_ang": 1.657, "bond_order": 0.56, "charge": -0.58, "hydrogen_bonds_accepted": 0, "angle_from_the_leaving_atom": 86}, {"atoms": "Si6–F9", "group": "F", "length_ang": 1.694, "bond_order": 0.53, "charge": -0.65, "hydrogen_bonds_accepted": 0, "angle_from_the_leaving_atom": 172}, {"atoms": "Si6–O10", "group": "OH", "length_ang": 1.64, "bond_order": 0.77, "charge": -0.95, "hydrogen_bonds_accepted": 0, "angle_from_the_leaving_atom": 96}], "other_changing_bonds": [{"atoms": "O3–H20", "length_ang": 1.194, "bond_order": 0.45}, {"atoms": "O3–H21", "length_ang": 1.484, "bond_order": 0.22}, {"atoms": "O5–H21", "length_ang": 1.045, "bond_order": 0.61}, {"atoms": "O12–H20", "length_ang": 1.232, "bond_order": 0.42}]}, {"point": "intermediate 3", "what": "an adduct", "molecules": "AlSiH₆O₆F₃²⁻ + 2 H₂O", "free_energy_at_25_C_kJ_per_mol": {"ωB97M-V": 2.2, "PBE0-D3(BJ)": 13.7, "r²SCAN-D4": 1.7, "LC-ωPBE-D3(BJ)": 7.9, "ωB97M-V in C-PCM": -0.6}, "energy_without_thermal_terms_by_ωB97M-V_kJ_per_mol": -92.1, "centre": "Si6", "centre's_charge": 2.0, "centre's_neighbours": [{"atoms": "Si6–O5", "group": "OH(Al), which leaves", "length_ang": 1.776, "bond_order": 0.52, "charge": -0.86, "hydrogen_bonds_accepted": 0}, {"atoms": "Si6–F7", "group": "F", "length_ang": 1.654, "bond_order": 0.56, "charge": -0.6, "hydrogen_bonds_accepted": 1, "angle_from_the_leaving_atom": 90}, {"atoms": "Si6–F8", "group": "F", "length_ang": 1.65, "bond_order": 0.58, "charge": -0.61, "hydrogen_bonds_accepted": 0, "angle_from_the_leaving_atom": 89}, {"atoms": "Si6–F9", "group": "F", "length_ang": 1.698, "bond_order": 0.52, "charge": -0.65, "hydrogen_bonds_accepted": 0, "angle_from_the_leaving_atom": 177}, {"atoms": "Si6–O10", "group": "OH", "length_ang": 1.644, "bond_order": 0.76, "charge": -0.96, "hydrogen_bonds_accepted": 0, "angle_from_the_leaving_atom": 92}]}, {"point": "saddle 4", "what": "Between the two ends of its descents, Si6–O13 forms.", "unstable_mode_per_cm": "86i", "that_mode_mostly_changes": ["Si6–O13"], "free_energy_at_25_C_kJ_per_mol": {"ωB97M-V": 24.5, "PBE0-D3(BJ)": 40.7, "r²SCAN-D4": 25.5, "LC-ωPBE-D3(BJ)": 33.2, "ωB97M-V in C-PCM": 21.4}, "energy_without_thermal_terms_by_ωB97M-V_kJ_per_mol": -70.0, "centre": "Si6", "centre's_charge": 1.97, "centre's_neighbours": [{"atoms": "Si6–O5", "group": "OH(Al), which leaves", "length_ang": 1.753, "bond_order": 0.56, "charge": -0.85, "hydrogen_bonds_accepted": 0}, {"atoms": "Si6–F7", "group": "F", "length_ang": 1.652, "bond_order": 0.56, "charge": -0.62, "hydrogen_bonds_accepted": 0, "angle_from_the_leaving_atom": 98}, {"atoms": "Si6–F8", "group": "F", "length_ang": 1.689, "bond_order": 0.53, "charge": -0.64, "hydrogen_bonds_accepted": 0, "angle_from_the_leaving_atom": 165}, {"atoms": "Si6–F9", "group": "F", "length_ang": 1.687, "bond_order": 0.54, "charge": -0.63, "hydrogen_bonds_accepted": 0, "angle_from_the_leaving_atom": 87}, {"atoms": "Si6–O10", "group": "OH", "length_ang": 1.674, "bond_order": 0.7, "charge": -0.97, "hydrogen_bonds_accepted": 0, "angle_from_the_leaving_atom": 92}, {"atoms": "Si6–O13", "group": "OH₂", "length_ang": 2.751, "bond_order": 0.09, "charge": -0.82, "hydrogen_bonds_accepted": 0, "angle_from_the_leaving_atom": 83}]}, {"point": "intermediate 4", "what": "an adduct", "molecules": "AlSiH₈O₇F₃²⁻ + H₂O", "free_energy_at_25_C_kJ_per_mol": {"ωB97M-V": 8.1, "PBE0-D3(BJ)": 26.8, "r²SCAN-D4": 9.5, "LC-ωPBE-D3(BJ)": 13.9, "ωB97M-V in C-PCM": 7.9}, "energy_without_thermal_terms_by_ωB97M-V_kJ_per_mol": -91.4, "centre": "Si6", "centre's_charge": 1.94, "centre's_neighbours": [{"atoms": "Si6–O5", "group": "OH(Al), which leaves", "length_ang": 1.781, "bond_order": 0.51, "charge": -0.85, "hydrogen_bonds_accepted": 0}, {"atoms": "Si6–F7", "group": "F", "length_ang": 1.713, "bond_order": 0.5, "charge": -0.66, "hydrogen_bonds_accepted": 0, "angle_from_the_leaving_atom": 88}, {"atoms": "Si6–F8", "group": "F", "length_ang": 1.695, "bond_order": 0.51, "charge": -0.65, "hydrogen_bonds_accepted": 0, "angle_from_the_leaving_atom": 173}, {"atoms": "Si6–F9", "group": "F", "length_ang": 1.719, "bond_order": 0.49, "charge": -0.62, "hydrogen_bonds_accepted": 1, "angle_from_the_leaving_atom": 93}, {"atoms": "Si6–O10", "group": "OH₂", "length_ang": 1.947, "bond_order": 0.36, "charge": -0.73, "hydrogen_bonds_accepted": 0, "angle_from_the_leaving_atom": 87}, {"atoms": "Si6–O13", "group": "OH", "length_ang": 1.714, "bond_order": 0.63, "charge": -0.98, "hydrogen_bonds_accepted": 0, "angle_from_the_leaving_atom": 92}]}, {"point": "saddle 5", "what": "Between the two ends of its descents, H19 moves from O10 to O3.", "unstable_mode_per_cm": "591i", "that_mode_mostly_changes": ["O10–H19", "O3–H19"], "free_energy_at_25_C_kJ_per_mol": {"ωB97M-V": 4.8, "PBE0-D3(BJ)": 21.2, "r²SCAN-D4": 2.6, "LC-ωPBE-D3(BJ)": 8.2, "ωB97M-V in C-PCM": 4.4}, "energy_without_thermal_terms_by_ωB97M-V_kJ_per_mol": -87.8, "note": "By ωB97M-V, with the thermal terms, it lies under a neighbouring minimum, and so is no barrier from that side.", "centre": "Si6", "centre's_charge": 1.93, "centre's_neighbours": [{"atoms": "Si6–O5", "group": "OH(Al), which leaves", "length_ang": 1.798, "bond_order": 0.48, "charge": -0.86, "hydrogen_bonds_accepted": 0}, {"atoms": "Si6–F7", "group": "F", "length_ang": 1.72, "bond_order": 0.49, "charge": -0.66, "hydrogen_bonds_accepted": 0, "angle_from_the_leaving_atom": 88}, {"atoms": "Si6–F8", "group": "F", "length_ang": 1.701, "bond_order": 0.51, "charge": -0.65, "hydrogen_bonds_accepted": 0, "angle_from_the_leaving_atom": 176}, {"atoms": "Si6–F9", "group": "F", "length_ang": 1.736, "bond_order": 0.48, "charge": -0.63, "hydrogen_bonds_accepted": 1, "angle_from_the_leaving_atom": 91}, {"atoms": "Si6–O10", "group": "OH₂", "length_ang": 1.868, "bond_order": 0.43, "charge": -0.79, "hydrogen_bonds_accepted": 0, "angle_from_the_leaving_atom": 88}, {"atoms": "Si6–O13", "group": "OH", "length_ang": 1.724, "bond_order": 0.61, "charge": -0.99, "hydrogen_bonds_accepted": 0, "angle_from_the_leaving_atom": 92}], "other_changing_bonds": [{"atoms": "O3–H19", "length_ang": 1.209, "bond_order": 0.41}, {"atoms": "O10–H19", "length_ang": 1.204, "bond_order": 0.42}]}, {"point": "intermediate 5", "what": "an adduct", "molecules": "AlSiH₆O₆F₃²⁻ + 2 H₂O", "free_energy_at_25_C_kJ_per_mol": {"ωB97M-V": -12.8, "PBE0-D3(BJ)": 2.1, "r²SCAN-D4": -7.9, "LC-ωPBE-D3(BJ)": -8.6, "ωB97M-V in C-PCM": -14.7}, "energy_without_thermal_terms_by_ωB97M-V_kJ_per_mol": -104.6, "centre": "Si6", "centre's_charge": 1.94, "centre's_neighbours": [{"atoms": "Si6–O5", "group": "OH(Al), which leaves", "length_ang": 1.907, "bond_order": 0.38, "charge": -0.86, "hydrogen_bonds_accepted": 0}, {"atoms": "Si6–F7", "group": "F", "length_ang": 1.713, "bond_order": 0.5, "charge": -0.66, "hydrogen_bonds_accepted": 0, "angle_from_the_leaving_atom": 174}, {"atoms": "Si6–F8", "group": "F", "length_ang": 1.708, "bond_order": 0.5, "charge": -0.65, "hydrogen_bonds_accepted": 0, "angle_from_the_leaving_atom": 87}, {"atoms": "Si6–F9", "group": "F", "length_ang": 1.726, "bond_order": 0.49, "charge": -0.66, "hydrogen_bonds_accepted": 0, "angle_from_the_leaving_atom": 84}, {"atoms": "Si6–O10", "group": "OH", "length_ang": 1.759, "bond_order": 0.56, "charge": -0.92, "hydrogen_bonds_accepted": 1, "angle_from_the_leaving_atom": 90}, {"atoms": "Si6–O11", "group": "OH", "length_ang": 1.737, "bond_order": 0.57, "charge": -0.9, "hydrogen_bonds_accepted": 1, "angle_from_the_leaving_atom": 90}]}, {"point": "saddle 6", "what": "Between the two ends of its descents, Si6–O5 breaks.", "unstable_mode_per_cm": "82i", "that_mode_mostly_changes": ["O5–Si6"], "free_energy_at_25_C_kJ_per_mol": {"ωB97M-V": 2.8, "PBE0-D3(BJ)": 18.1, "r²SCAN-D4": 6.9, "LC-ωPBE-D3(BJ)": 10.1, "ωB97M-V in C-PCM": 4.9}, "energy_without_thermal_terms_by_ωB97M-V_kJ_per_mol": -84.3, "centre": "Si6", "centre's_charge": 1.97, "centre's_neighbours": [{"atoms": "Si6–O5", "group": "OH(Al), which leaves", "length_ang": 2.562, "bond_order": 0.12, "charge": -0.9, "hydrogen_bonds_accepted": 1}, {"atoms": "Si6–F7", "group": "F", "length_ang": 1.661, "bond_order": 0.55, "charge": -0.63, "hydrogen_bonds_accepted": 0, "angle_from_the_leaving_atom": 178}, {"atoms": "Si6–F8", "group": "F", "length_ang": 1.706, "bond_order": 0.51, "charge": -0.65, "hydrogen_bonds_accepted": 0, "angle_from_the_leaving_atom": 84}, {"atoms": "Si6–F9", "group": "F", "length_ang": 1.68, "bond_order": 0.51, "charge": -0.63, "hydrogen_bonds_accepted": 0, "angle_from_the_leaving_atom": 86}, {"atoms": "Si6–O10", "group": "OH", "length_ang": 1.707, "bond_order": 0.65, "charge": -0.9, "hydrogen_bonds_accepted": 1, "angle_from_the_leaving_atom": 80}, {"atoms": "Si6–O11", "group": "OH", "length_ang": 1.712, "bond_order": 0.64, "charge": -0.89, "hydrogen_bonds_accepted": 1, "angle_from_the_leaving_atom": 79}]}, {"point": "the products' complex", "molecules": "SiH₂O₂F₃⁻ + AlH₄O₄⁻ + 2 H₂O", "free_energy_at_25_C_kJ_per_mol": {"ωB97M-V": -29.6, "PBE0-D3(BJ)": -22.3, "r²SCAN-D4": -30.3, "LC-ωPBE-D3(BJ)": -22.9, "ωB97M-V in C-PCM": -31.3}, "energy_without_thermal_terms_by_ωB97M-V_kJ_per_mol": -124.9, "centre": "Si6", "centre's_charge": 1.99, "centre's_neighbours": [{"atoms": "Si6–O5", "group": "OH(Al), which leaves", "length_ang": 6.189, "bond_order": 0, "charge": -1.0, "hydrogen_bonds_accepted": 0}, {"atoms": "Si6–F7", "group": "F", "length_ang": 1.721, "bond_order": 0.48, "charge": -0.63, "hydrogen_bonds_accepted": 1}, {"atoms": "Si6–F8", "group": "F", "length_ang": 1.711, "bond_order": 0.5, "charge": -0.66, "hydrogen_bonds_accepted": 0}, {"atoms": "Si6–F9", "group": "F", "length_ang": 1.646, "bond_order": 0.58, "charge": -0.61, "hydrogen_bonds_accepted": 0}, {"atoms": "Si6–O10", "group": "OH", "length_ang": 1.657, "bond_order": 0.72, "charge": -0.92, "hydrogen_bonds_accepted": 1}, {"atoms": "Si6–O11", "group": "OH", "length_ang": 1.682, "bond_order": 0.68, "charge": -0.9, "hydrogen_bonds_accepted": 1}]}], "barrier": {"at_25_C_kJ_per_mol": {"ωB97M-V": 66.5, "PBE0-D3(BJ)": 74.8, "r²SCAN-D4": 66.6, "LC-ωPBE-D3(BJ)": 70.5, "ωB97M-V in C-PCM": 66.4}, "range_over_the_methods_kJ_per_mol": 8.4, "that_range_as_percent_of_ωB97M-V's_barrier": 13, "by_ωB97M-V_it_runs": "from intermediate 2 to saddle 4", "its_parts_by_ωB97M-V_kJ_per_mol": {"energy_in_a_vacuum": 110.0, "the_continuum": -47.8, "zero_point_energy": 0.0, "thermal_enthalpy": -3.2, "minus_T_times_entropy": 7.5}, "the_same_rise_by_the_structures'_B3LYP-D4_kJ_per_mol": 80.5}, "rates": [{"celsius": 25, "barrier_by_ωB97M-V_kJ_per_mol": 66.5, "log10_of_the_rate_per_second_with_1_mol_per_L_of_etchant": {"ωB97M-V": 1.1, "PBE0-D3(BJ)": -0.3, "r²SCAN-D4": 1.1, "LC-ωPBE-D3(BJ)": 0.4, "ωB97M-V in C-PCM": 1.2}}, {"celsius": 80, "barrier_by_ωB97M-V_kJ_per_mol": 67.6, "log10_of_the_rate_per_second_with_1_mol_per_L_of_etchant": {"ωB97M-V": 2.9, "PBE0-D3(BJ)": 1.7, "r²SCAN-D4": 2.9, "LC-ωPBE-D3(BJ)": 2.3, "ωB97M-V in C-PCM": 2.9}}], "another_path": {"mechanism": "associative: the centre takes a new group, and the bond breaks afterwards", "points": ["the reactants' complex", {"point": "saddle 7", "what": "Between the two ends of its descents, Si6–O10 forms and H22 moves from O10 to O12.", "unstable_mode_per_cm": "82i", "that_mode_mostly_changes": ["Si6–O10"], "free_energy_at_25_C_kJ_per_mol": {"ωB97M-V": 43.0, "PBE0-D3(BJ)": 46.1, "r²SCAN-D4": 36.6, "LC-ωPBE-D3(BJ)": 51.3, "ωB97M-V in C-PCM": 38.4}, "energy_without_thermal_terms_by_ωB97M-V_kJ_per_mol": -37.6, "centre": "Si6", "centre's_charge": 2.07, "centre's_neighbours": [{"atoms": "Si6–O5", "group": "O(Al), which leaves", "length_ang": 1.564, "bond_order": 0.89, "charge": -1.06, "hydrogen_bonds_accepted": 0}, {"atoms": "Si6–F7", "group": "F", "length_ang": 1.602, "bond_order": 0.63, "charge": -0.58, "hydrogen_bonds_accepted": 0, "angle_from_the_leaving_atom": 118}, {"atoms": "Si6–F8", "group": "F", "length_ang": 1.601, "bond_order": 0.63, "charge": -0.58, "hydrogen_bonds_accepted": 0, "angle_from_the_leaving_atom": 119}, {"atoms": "Si6–F9", "group": "F", "length_ang": 1.624, "bond_order": 0.6, "charge": -0.6, "hydrogen_bonds_accepted": 0, "angle_from_the_leaving_atom": 106}, {"atoms": "Si6–O10", "group": "OH₂", "length_ang": 2.593, "bond_order": 0.13, "charge": -0.82, "hydrogen_bonds_accepted": 0, "angle_from_the_leaving_atom": 83}], "other_imaginary_modes_counted_as_real_per_cm": ["23i"]}, "intermediate 2", "saddle 3", "intermediate 3", "saddle 4", "intermediate 4", "saddle 5", "intermediate 5", "saddle 6", "the products' complex"], "barrier_at_25_C_kJ_per_mol": {"ωB97M-V": 66.5, "PBE0-D3(BJ)": 74.8, "r²SCAN-D4": 66.6, "LC-ωPBE-D3(BJ)": 70.5, "ωB97M-V in C-PCM": 66.4}}, "net_reaction": {"about": "That bond's reaction with the neutral reagent, between separate molecules in the continuum with no explicit water, each at 1 mol/L but for water, which is pure. Against eight measured equilibria, ωB97M-V's net reactions are 28 kJ/mol (109%) too favourable for the four in which HF replaces a borate's OH, and 6 (47%) off on average for the rest.", "smiles": "O + [OH][Al-]([OH])([OH])[O][Si](F)(F)F >> O[Si](F)(F)F + [OH][Al-]([OH])([OH])[OH]", "free_energy_at_25_C_kJ_per_mol": {"ωB97M-V": 41.5, "PBE0-D3(BJ)": 41.9, "r²SCAN-D4": 41.4, "LC-ωPBE-D3(BJ)": 42.9, "CCSD(T)": 42.7, "ωB97M-V in C-PCM": 47.9}, "energy_without_thermal_terms_by_ωB97M-V_kJ_per_mol": 60.5}, "other_saddles_or_held_points": {"about": "These are the structures' own B3LYP-D4 energies, with no thermal terms, above the reactants' complex. None is on the paths above.", "list": [{"between": ["intermediate 2", "an adduct"], "is_a_saddle": true, "energy_kJ_per_mol": -18.4, "changing_bonds_ang": ["Si–O 2.56"]}, {"between": ["intermediate 5", "an adduct"], "is_a_saddle": true, "energy_kJ_per_mol": 17.8, "changing_bonds_ang": ["O–H 1.14", "O–H 1.08", "O–H 1.39", "O–H 1.30"]}, {"between": ["intermediate 5", "intermediate 2"], "is_a_saddle": true, "energy_kJ_per_mol": 21.8, "changing_bonds_ang": ["O–H 1.14", "Si–O 1.94", "O–H 1.07", "O–H 1.42", "O–H 1.29"]}]}, "starts_in_the_search": 8989, "doubts": ["With a charge of -2, the continuum's errors are likely to be much larger than usual."], "series": ["SiF₃ bound to a metal through O, in which what changes is the group that leaves", "SiF₃–OAl(OH)₃⁻ with each etchant"], "structures_ang": {"the separate cluster": ["O 0.251 -2.319 -0.936", "Al 0.578 -0.609 -0.702", "O 2.330 -0.507 -0.770", "O -0.281 0.478 -1.791", "O -0.008 -0.087 0.903", "Si -0.920 0.915 1.673", "F -2.454 0.888 1.229", "F -0.944 0.640 3.246", "F -0.482 2.444 1.530", "H -0.675 -2.593 -0.948", "H 2.725 0.372 -0.695", "H -0.120 0.378 -2.739"], "the reactants' complex": ["O -0.005 0.175 -2.904", "Al -0.156 0.044 -1.106", "O -1.795 0.319 -0.356", "O 1.307 -0.210 -0.048", "O 0.181 1.973 -0.931", "Si 1.474 2.790 -0.667", "F 2.777 2.340 -1.494", "F 1.989 2.853 0.852", "F 1.323 4.345 -1.051", "O -1.938 -0.932 2.028", "O 0.565 0.333 2.517", "O -0.661 -3.206 0.999", "O -0.425 -1.816 -1.197", "H -1.941 -0.452 1.153", "H -1.959 1.257 -0.194", "H 1.548 -1.143 0.023", "H -1.529 -1.797 1.799", "H -0.327 -0.075 2.499", "H 0.887 0.184 1.588", "H -0.545 -2.683 0.135", "H 0.233 -3.306 1.356", "H 0.128 1.086 -3.199", "H -1.132 -2.079 -1.802"], "saddle 1": ["O 0.529 -1.491 -0.246", "Al -0.032 -0.486 1.188", "O -1.233 0.872 0.915", "O -1.502 -1.645 1.523", "O 1.367 0.750 0.828", "Si 2.431 1.298 -0.187", "F 3.531 2.040 0.813", "F 2.169 2.636 -1.070", "F 3.532 0.316 -0.863", "O 1.216 0.432 -1.824", "O -1.141 1.818 -1.542", "O 0.669 -0.843 2.822", "O -2.938 -1.732 -0.696", "H -0.096 -2.188 -0.488", "H -2.141 0.589 1.089", "H -1.233 -2.536 1.783", "H 0.380 0.961 -1.862", "H -1.882 1.425 -2.025", "H -1.223 1.465 -0.599", "H 1.502 -0.374 2.958", "H 0.925 -0.417 -1.358", "H -2.441 -1.173 -1.310", "H -2.390 -1.718 0.151"], "intermediate 1": ["O 0.817 0.780 3.332", "Al 0.401 0.528 1.637", "O 0.076 -1.182 1.223", "O -0.985 1.548 1.324", "O 1.803 0.909 0.623", "Si 2.643 0.282 -0.592", "F 3.559 -1.051 -0.336", "F 2.468 0.799 -2.137", "F 3.999 1.267 -0.420", "O 1.260 -0.951 -1.043", "O -2.608 -1.673 0.586", "O -2.432 0.527 -0.753", "O -0.666 0.014 -2.486", "H 1.675 0.445 3.626", "H -0.867 -1.424 1.091", "H -1.558 1.263 0.568", "H 0.535 -0.557 -1.643", "H -2.619 -0.797 0.053", "H -3.186 -1.515 1.346", "H -3.254 0.885 -1.117", "H 0.765 -1.209 -0.184", "H -0.403 0.852 -2.896", "H -1.423 0.259 -1.803"], "saddle 2": ["O 0.812 0.776 3.349", "Al 0.411 0.510 1.653", "O 0.078 -1.198 1.249", "O -0.974 1.536 1.333", "O 1.814 0.888 0.645", "Si 2.615 0.282 -0.610", "F 3.554 -1.048 -0.401", "F 2.422 0.845 -2.140", "F 3.977 1.271 -0.442", "O 1.241 -0.919 -1.058", "O -2.634 -1.673 0.619", "O -2.373 0.506 -0.829", "O -0.635 0.000 -2.447", "H 1.668 0.446 3.654", "H -0.865 -1.437 1.128", "H -1.523 1.266 0.561", "H 0.474 -0.514 -1.667", "H -2.616 -0.834 0.056", "H -3.208 -1.460 1.370", "H -3.159 0.856 -1.270", "H 0.765 -1.204 -0.208", "H -0.350 0.832 -2.852", "H -1.495 0.272 -1.694"], "intermediate 2": ["O 0.211 1.344 1.407", "Al -1.061 0.299 0.742", "O -2.570 1.197 0.490", "O -1.230 -1.064 1.862", "O -0.649 -0.382 -0.803", "Si 0.522 -0.464 -1.915", "F 0.131 -1.182 -3.347", "F 1.067 -2.052 -1.377", "F 0.126 1.060 -2.646", "O 2.424 -0.214 1.925", "O 0.977 -2.591 1.310", "O 2.071 0.128 -1.678", "O -2.079 2.541 -1.867", "H 0.406 2.157 0.920", "H -2.889 1.741 1.223", "H -1.357 -0.862 2.799", "H 1.673 0.404 1.740", "H 2.032 -1.096 1.745", "H 0.152 -2.111 1.576", "H 2.660 -0.520 -1.267", "H 1.010 -2.469 0.338", "H -2.321 2.114 -1.010", "H -1.305 2.024 -2.166"], "saddle 3": ["O 1.750 0.991 -2.722", "Al 0.790 -0.022 -1.659", "O -2.367 0.833 0.067", "O 1.603 -1.455 -1.019", "O 0.131 0.948 -0.276", "Si 1.030 1.591 1.126", "F 0.332 3.059 0.870", "F 2.398 1.182 0.286", "F 2.031 2.294 2.297", "O 0.356 0.581 2.229", "O -0.568 -0.550 -2.635", "O -1.694 -0.958 1.540", "O -0.376 -2.946 0.243", "H 2.478 1.483 -2.321", "H -2.785 0.474 -0.729", "H -2.320 -1.121 2.260", "H -0.890 -2.255 0.737", "H -1.149 -1.220 -2.252", "H -0.395 -0.027 1.957", "H -2.139 -0.084 0.795", "H -0.911 0.958 -0.194", "H 2.340 -1.311 -0.411", "H 0.353 -2.444 -0.190"], "intermediate 3": ["O 1.102 0.641 0.692", "Al 0.666 -1.017 0.103", "O -1.083 -1.330 -0.245", "O 0.564 -1.770 1.795", "O 0.659 -0.261 -1.827", "Si -0.195 1.107 -2.572", "F 0.871 2.166 -1.882", "F 0.283 0.562 -4.054", "F -0.957 2.414 -3.342", "O -1.599 0.704 -1.815", "O 1.974 -2.062 -0.553", "O -1.013 1.800 1.844", "O -1.533 -0.699 3.090", "H 1.316 1.256 -0.025", "H -1.616 -1.498 0.544", "H 1.367 -1.672 2.324", "H -1.479 0.217 2.742", "H 2.306 -2.698 0.094", "H -1.519 -0.089 -1.205", "H -0.199 1.394 1.419", "H 1.500 -0.485 -2.250", "H -0.670 2.458 2.466", "H -0.748 -1.138 2.657"], "saddle 4": ["O -1.459 1.908 2.191", "Al -0.794 0.699 0.964", "O -1.680 1.457 -0.412", "O -1.447 -0.803 1.744", "O -0.115 -0.630 -0.474", "Si 0.573 -0.634 -2.087", "F -0.489 -1.686 -2.790", "F 1.587 -0.467 -3.427", "F 1.680 -1.772 -1.516", "O -0.046 0.888 -2.409", "O 0.964 1.046 1.235", "O 0.077 -2.893 1.305", "O 2.497 0.944 -0.913", "H -1.118 1.796 3.088", "H -2.056 2.323 -0.205", "H -1.866 -0.635 2.598", "H 2.247 1.709 -1.451", "H 1.120 1.768 1.858", "H -0.693 1.199 -1.723", "H -0.463 -3.600 0.922", "H 0.115 -1.458 -0.008", "H -0.575 -2.188 1.592", "H 1.943 1.031 -0.082"], "intermediate 4": ["O -1.362 1.609 2.509", "Al -0.916 0.456 1.141", "O -1.436 1.555 -0.226", "O -2.029 -0.897 1.558", "O -0.327 -0.780 -0.353", "Si 0.738 -0.656 -1.774", "F -0.361 -1.671 -2.609", "F 1.601 -0.440 -3.217", "F 1.650 -2.045 -1.332", "O -0.392 0.816 -2.362", "O 0.834 0.424 1.621", "O 2.091 -1.995 1.451", "O 1.775 0.448 -0.973", "H -2.293 1.870 2.524", "H -1.609 2.478 0.002", "H -2.554 -0.723 2.350", "H 1.641 -1.123 1.597", "H 1.063 1.029 2.337", "H -0.857 1.231 -1.513", "H 0.136 1.522 -2.765", "H -0.960 -1.506 -0.437", "H 1.992 -2.128 0.489", "H 1.576 0.526 -0.016"], "saddle 5": ["O -1.379 1.635 2.441", "Al -0.909 0.421 1.145", "O -1.418 1.525 -0.266", "O -2.050 -0.900 1.570", "O -0.328 -0.790 -0.326", "Si 0.710 -0.615 -1.784", "F -0.377 -1.670 -2.598", "F 1.595 -0.423 -3.224", "F 1.639 -2.014 -1.343", "O -0.394 0.794 -2.315", "O 0.829 0.400 1.652", "O 2.127 -1.997 1.407", "O 1.776 0.464 -0.964", "H -2.312 1.886 2.439", "H -1.487 2.475 -0.101", "H -2.590 -0.703 2.347", "H 1.668 -1.137 1.586", "H 1.048 1.009 2.370", "H -0.923 1.249 -1.334", "H 0.122 1.503 -2.726", "H -0.941 -1.532 -0.413", "H 2.008 -2.103 0.442", "H 1.586 0.525 -0.006"], "intermediate 5": ["O 1.062 -1.866 -2.333", "Al 1.080 -0.543 -1.180", "O 2.651 -0.208 -0.451", "O 0.529 0.944 -1.947", "O -0.105 -1.138 0.044", "Si -0.947 -0.441 1.607", "F -1.670 0.026 3.088", "F 0.531 -0.703 2.421", "F -1.387 -2.085 1.899", "O -2.437 -0.191 0.706", "O -0.405 1.155 1.190", "O -2.245 0.884 -1.802", "O 2.148 2.049 1.071", "H -1.024 1.628 0.619", "H 3.055 -0.909 0.078", "H 1.678 -1.822 -3.076", "H 1.198 1.789 1.177", "H -0.351 -2.070 -0.052", "H -3.010 -0.969 0.732", "H 2.493 1.296 0.537", "H -2.352 0.467 -0.911", "H -1.266 0.938 -1.911", "H 0.776 1.768 -1.505"], "saddle 6": ["O 2.023 0.680 -1.271", "Al 0.309 0.555 -1.652", "O -0.219 1.903 -2.664", "O -0.155 -0.916 -2.525", "O -0.482 0.501 -0.053", "Si 0.515 -1.048 1.729", "F 1.127 -2.035 2.916", "F -0.158 0.084 2.813", "F 1.052 -1.984 0.440", "O 1.839 -0.006 1.456", "O -1.035 -1.741 1.509", "O -0.161 2.905 1.153", "O -1.905 -2.430 -1.030", "H 2.162 0.433 -0.334", "H 0.053 2.787 -2.385", "H -0.303 -0.848 -3.477", "H -1.710 -1.325 2.063", "H -0.290 2.018 0.722", "H 1.768 0.817 1.959", "H -1.305 -1.907 -1.615", "H -1.409 0.228 -0.045", "H -0.112 3.526 0.412", "H -1.606 -2.197 -0.121"], "the products' complex": ["O 0.092 -0.143 -2.326", "Al 1.576 -0.736 -1.540", "O 1.387 -2.340 -0.833", "O 1.894 0.482 -0.288", "O 2.861 -0.822 -2.746", "Si -1.818 1.590 0.508", "F -0.353 2.202 -0.154", "F -3.294 1.074 1.204", "F -2.586 2.927 -0.069", "O -1.773 0.227 -0.433", "O -1.102 1.664 2.028", "O -0.804 -1.980 1.104", "O 1.046 -0.185 2.214", "H 3.614 -1.396 -2.552", "H 0.667 -2.389 -0.176", "H 1.241 1.204 -0.283", "H 0.354 0.508 2.273", "H -1.708 1.412 2.740", "H -1.065 0.162 -1.132", "H -1.249 -1.304 0.549", "H -0.144 -1.447 1.606", "H -0.288 -0.699 -3.019", "H 1.453 -0.011 1.324"], "saddle 7": ["O -2.126 0.246 0.110", "Al -1.233 0.121 -1.420", "O -0.600 -1.495 -1.639", "O -2.344 0.572 -2.706", "O 0.129 1.256 -1.353", "Si 1.241 2.093 -0.642", "F 0.808 3.403 0.171", "F 2.431 1.337 0.118", "F 2.102 2.799 -1.824", "O 0.130 1.167 1.510", "O 1.873 -1.967 -0.342", "O 1.001 -1.270 1.966", "O -1.599 -1.854 1.884", "H -2.924 0.791 0.139", "H 0.263 -1.685 -1.213", "H -2.015 0.530 -3.614", "H -0.760 0.947 1.161", "H 1.583 -1.694 0.608", "H 2.472 -1.265 -0.632", "H -0.614 -1.690 1.979", "H 1.546 -1.459 2.743", "H 0.520 0.261 1.730", "H -1.885 -1.143 1.268"]}, "run_times": ["search by a learned potential (OrbMol-v2) plus a model of solvation, 6 runs (11 to 23 atoms): 114 to 2,894 s each on 16 vCPUs (AMD EPYC).", "convergence of saddles, with the descents to their ends, by B3LYP-D4 in C-PCM water, in PySCF, 13 runs (23 atoms): 279 to 814 s each on 8 vCPUs (AMD EPYC, Intel Xeon).", "relaxation of the lowest candidates by B3LYP-D4 in C-PCM water, in PySCF, 9 runs (23 atoms): 159 to 588 s each on 8 vCPUs (AMD EPYC, Intel Xeon).", "vibrations by B3LYP-D4 in C-PCM water, in PySCF, 18 runs (12 to 23 atoms): 115 to 981 s each on 16 vCPUs (AMD EPYC, Intel Xeon).", "def2-TZVPD single points in PySCF, in four functionals in SMD water, and in ωB97M-V also in C-PCM and a vacuum, 25 runs (3 to 23 atoms): 18 to 1,335 s each on 4 vCPUs (AMD EPYC, Intel Xeon).", "relaxation of the lowest candidates by B3LYP-D4 in C-PCM water, in PySCF, 5 runs (3 to 12 atoms): 16 to 365 s each on 4 vCPUs (AMD EPYC).", "vibrations by B3LYP-D4 in C-PCM water, in PySCF, 4 runs (3 to 11 atoms): 7 to 126 s each on 4 vCPUs (AMD EPYC, Intel Xeon).", "search by a learned potential (OrbMol-v2) plus a model of solvation, 3 runs (3 to 9 atoms): 10 to 176 s each on 4 vCPUs (AMD EPYC)."]}